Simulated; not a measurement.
{"formula": "Mg4FeO5", "space_group": "P-1", "property": "band gap", "method": {"name": "HSE06, without phonons or spin–orbit coupling", "program": "dft", "known_error": "In our tests on 44 magnetic insulators of 3d metals, HSE06 missed the measured gap, mostly an edge of absorption, by 0.7 eV on average, and was usually too wide."}, "notes": ["Those differ slightly, which adds to the error of any difference between the runs, and can by itself fail a check.", "Whether the gap is direct is judged in the zone of the magnetic cell, which is twice as large as the crystal's primitive cell and folds its bands.", "Excitations within a partly filled d shell can absorb light far below this gap.", "The remaining notes are on the crystal's structure and ground state.", "r²SCAN+U can choose the wrong magnetic order, or give one to a crystal that really has none.", "With a U, an order of the d orbitals can distort a crystal far more than it really does."], "caution": "The crystal's structure or ground state is in some doubt; see the notes after the results.", "structure": {"cell": {"a": 2.98, "b": 5.162, "c": 6.727, "alpha": 98, "beta": 102.54, "gamma": 105.88}, "sites": [["Mg", "2i", 0.2003, 0.799, 0.6006], ["Mg", "2i", 0.41, 0.6056, 0.2027], ["Fe", "1a", 0, 0, 0], ["O", "1h", 0.5, 0.5, 0.5], ["O", "2i", 0.1038, 0.8991, 0.3065], ["O", "2i", 0.2764, 0.6898, 0.8965]], "relaxed_in": "r²SCAN+U (U = 2.5 eV on Fe)", "starting_structure": "a calculated one from the Materials Project"}, "values": {"band_gap_eV": 3.68, "gap_type": "indirect", "least_direct_gap_eV": 3.81, "sizes_of_the_largest_moments_within_atomic_spheres_μB": {"Fe": 3.44}}, "ground_state": {"method": "r²SCAN+U", "program": "dft", "energy_above_hull_meV_per_atom": 10, "band_gap_eV": 3.28, "magnetic_order": "antiferromagnetic"}, "notes_on_the_results": {"notes": ["The remaining notes are on the crystal's structure and ground state.", "The crystal's relaxation began in space group C2/m with 10 atoms in the primitive cell, and didn't keep that symmetry.", "The lowest calculated mixture of competing phases rests on the fitted energy of Fe, with which that metal's compounds are usually off by 0.1 eV for each of its atoms, and seldom by over 0.3. Alloys and other metal-rich compounds of Fe are left out in r²SCAN+U, and one of them might lower the mixture."]}, "run_times": {"this_property": ["HSE06 single point with band energies (20 atoms, 36 k-points, bands at 6 k-points, spin-polarised): 56 s on 16 vCPUs (AMD EPYC).", "PBEsol+U single point, 2 runs (20 atoms, 18 k-points, spin-polarised): 12 to 15 s each on 4 vCPUs (AMD EPYC).", "PBEsol+U search for the lowest filling of the orbitals (20 atoms, 18 k-points, spin-polarised, light settings): 69 s on 4 vCPUs (AMD EPYC).", "HSE06 single point with band energies (20 atoms, 36 k-points, bands at 6 k-points, spin-polarised): 4.9 min on 16 vCPUs (AMD EPYC).", "Together these used 1.7 vCPU-hours."]}}